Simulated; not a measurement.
{"formula": "NaMo6Br13", "space_group": "P-1", "property": "band gap", "method": {"name": "HSE06, without phonons or spin–orbit coupling", "program": "dft", "known_error": "We have no test on such crystals, and in our tests on other compounds of early transition metals HSE06 was usually wider than the measured gap, mostly an edge of absorption, by 0.4 to 1.0 eV."}, "notes": ["HSE06's band edges were sought on its k-mesh, at points where the ground state's bands lie at or near their edges, and where its own levels pointed to a narrower gap. So a place that symmetry doesn't fix is usually taken from those bands, and is only rough.", "Coordinates of k are in the reciprocal axes of the conventional cell.", "The remaining notes are on the crystal's structure and ground state.", "A U works against bonds between atoms of Mo or W, and favours moments in their place. There are such bonds in this crystal, whose energy above the hull may therefore be much too high, unless the competing phases have them too.", "r²SCAN+U+rVV10 can choose the wrong magnetic order, or give one to a crystal that really has none.", "A U can give moments to a compound with one d electron that really has none, as it does the metal SrVO₃, and VO₂, whose ions really pair."], "caution": "The crystal's structure or ground state is in some doubt; see the notes after the results.", "structure": {"cell": {"a": 9.303, "b": 9.433, "c": 14.582, "alpha": 96.79, "beta": 100.97, "gamma": 115.52}, "sites": [["Na", "2i", 0.0087, 0.2619, 0.227], ["Mo", "2i", 0.3026, 0.4924, 0.9386], ["Mo", "2i", 0.3137, 0.8822, 0.5401], ["Mo", "2i", 0.3708, 0.0429, 0.4046], ["Mo", "2i", 0.3991, 0.2767, 0.9752], ["Mo", "2i", 0.4448, 0.508, 0.1157], ["Mo", "2i", 0.4573, 0.8141, 0.4155], ["Br", "2i", 0.0288, 0.489, 0.8586], ["Br", "2i", 0.0495, 0.7103, 0.5914], ["Br", "2i", 0.1435, 0.7405, 0.3645], ["Br", "2i", 0.1449, 0.2728, 0.0291], ["Br", "2i", 0.1851, 0.0795, 0.2617], ["Br", "2i", 0.2296, 0.1161, 0.5298], ["Br", "2i", 0.2549, 0.262, 0.7972], ["Br", "2i", 0.2608, 0.9649, 0.9348], ["Br", "2i", 0.3444, 0.7174, 0.076], ["Br", "2i", 0.3786, 0.5343, 0.2909], ["Br", "2i", 0.4025, 0.6523, 0.5509], ["Br", "2i", 0.4602, 0.7077, 0.8466], ["Br", "2i", 0.4785, 0.0217, 0.7174]], "relaxed_in": "r²SCAN+U+rVV10 (U = 2.7 eV on Mo)", "starting_structure": "a measured one from the Crystallography Open Database"}, "values": {"band_gap_eV": 3.09, "gap_type": "indirect", "valence_top_at": "near k = (0.25, −0.5, 0.5)", "conduction_bottom_at": "zone-boundary point k = (0.5, 0, 0)", "least_direct_gap_eV": 3.13, "least_direct_gap_at": "zone-boundary point k = (0.5, 0, 0)"}, "ground_state": {"method": "r²SCAN+U+rVV10", "program": "dft", "energy_above_hull_meV_per_atom": 278, "band_gap_eV": 2.71, "magnetic_order": "ferrimagnetic"}, "notes_on_the_results": {"notes": ["HSE06 loses the moments that r²SCAN+U+rVV10 has, so its result is for a state without any.", "The remaining notes are on the crystal's structure and ground state.", "The lowest calculated mixture of competing phases rests on the fitted energy of Mo, with which that metal's compounds are usually off by 0.1 eV for each of its atoms, and seldom by over 0.3. Alloys and other metal-rich compounds of Mo are left out in r²SCAN+U+rVV10, and one of them might lower the mixture.", "The gap in r²SCAN+U+rVV10 may be too narrow, but a U on Mo or W can also open a gap in a crystal that is really a metal."]}, "run_times": {"this_property": ["HSE06 single point with band energies (40 atoms, 4 k-points, bands at 9 k-points, spin-polarised): 2.0 min on 32 vCPUs (AMD EPYC).", "PBEsol+U single point (40 atoms, 4 k-points, spin-polarised): 52 s on 4 vCPUs (AMD EPYC).", "HSE06 single point (40 atoms, 4 k-points, spin-polarised): 59 s on 32 vCPUs (AMD EPYC).", "Together these used 1.7 vCPU-hours."]}}